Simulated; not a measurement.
{"material": "Al0.75Sc0.25N with Hf on 6.25% of the cation sites and compensating vacancies on 2.08% of the cation sites, as a (0001) film at -3% biaxial strain", "wanted": "its permittivity, stiffness and piezoelectric constants", "series": ["Al0.75Sc0.25N with 3 Hf on cation sites and 1 cation vacancy, in a cell of 48 formula units, as a film: the strain changes", "Al0.75Sc0.25N with 3 X on cation sites and 1 cation vacancy, in a cell of 48 formula units, as a film at -3% strain: the element X changes"], "method": "Plane-wave PAW DFT in our DFT code, at 0 K, in a neutral periodic cell of 48 formula units, Al32Sc12Hf3N48, with a smooth cutoff centred at 570 eV (510 in HSE06). Structures were searched with the learned potential PET-MAD, and relaxed on the forces of r²SCAN+rVV10. The cations are in one fixed quasi-random arrangement. Vacancies and guest anions are on the lowest sites that a search of the stress-free phase found. The film is a bulk cell with no surfaces, whose plane is held at this strain from the same composition's stress-free wurtzite phase (positive is tensile). Its height is free. Values in r²SCAN, PBEsol and LDA are each relaxed again in that functional, on its own lattice. Gaps are between the last filled and the first empty level on four k-points that include Γ, after a search for lower electronic states, and HSE06's are on the r²SCAN+rVV10 structures. Optical permittivities and Born charges are by perturbation theory, on k-points that our DFT code refines. The ions' harmonic response, the stiffness and the Berry phases are by finite differences on the k-point (¼, ¼, ¼).", "definitions": "Permittivities are relative and at fixed strain, stiffnesses are at fixed field, and piezoelectric constants are the proper ones. All are those of one domain, with no part from moving walls, hopping defects or a change of phase. Axis 3 is c, from a cation to the anion that it bonds along c, and the tensors are averaged about it. d33f = e33/C33 and e31f = e31 − e33·C13/C33 are a clamped film's, kt² = e33²/(e33² + ε₀·ε33·C33), and the sound speed is the longitudinal one at open circuit. Stiffnesses are the slopes of the stress in the strained state, and C13 is that of σ3. The effective polar frequency is that at which one vibration with all the Born charges' strength would give the ions' part of the permittivity. The shifts are means along axis 3, for a field or a strain along it, and linearity is tested only there. Coordinations are Hoppe's effective ones.", "known_errors": ["Mean errors of r²SCAN+rVV10 against measurements at room temperature, with marks that were set beforehand: undoped wurtzites' stiffness, 5% on 15 values (mark 10%); undoped wurtzites' piezoelectric constants, 17% on 6 values (mark 20%); undoped wurtzites' static permittivity, 8% on 5 values (mark 15%); AlScN's stiffness, 5% on 14 values (mark 10%) and 8% on 6 changes with doping (mark 50%); AlScN's piezoelectric constants e, 10% on 11 values (mark 20%) and 22% on 2 changes with doping (mark 50%); AlScN's piezoelectric constants d, 13% on 7 values (mark 30%); d33 in wurtzite alloys other than AlScN, 57% on 4 values (mark 30%), which misses; their gain in d33, 37% on 6 changes with doping (mark 50%); AlN alloys' coupling, 36% on 7 values (mark 30%) and 65% on 2 changes with doping (mark 50%), which misses; AlN alloys' sound speed, 6% on 5 values (mark 7%) and 20% on 3 changes with doping (mark 50%); AlN alloys' static permittivity, 19% on 8 values (mark 20%); wurtzites' optical permittivity, 12% on 11 values (mark 10%) and 37% on 5 changes with doping (mark 50%), which misses.", "For AlN and its alloys alone, the sizes were off by these amounts: static permittivity −35 to +15% (9 values); constants e −13 to +24% (14 values); constants d −22 to +28% (9 values); coupling −4 to +94% (7 values); stiffness −16 to +14% (19 values); optical permittivity −6 to −3% (3 values).", "Most alloys' measured values are films' or resonators', and laboratories differ by up to about half, so that error may not all be the method's. Strained films, GaN's piezoelectric constants and hosts other than AlN, GaN and ZnO weren't checked against measurements.", "Against denser k-meshes, in three alloys, the semilocal permittivities, stiffnesses and e33 moved by 0.2% at most, and the shears' e by under 2%.", "In 8 polar cells VASP, along our DFT code's patterns of shifts, differed on average by 12.6% in the ions' part of ε33, 1.2% in e33 and 0.3% in C33.", "In 12 nitride alloys, the standard deviation between two or three quasi-random arrangements was 0 to 8% in e33, 1 to 12% in d33f and 0 to 5% in ε33."], "phases": {"wurtzite": {"static_permittivity_33": {"r²SCAN+rVV10": 13.02, "r²SCAN": 13.07, "PBEsol": 13.88, "LDA": 13.66}, "static_permittivity_11": {"r²SCAN+rVV10": 9.27, "r²SCAN": 9.28, "PBEsol": 9.85, "LDA": 9.69}, "optical_permittivity_33": {"r²SCAN+rVV10": 5.24, "r²SCAN": 5.21, "PBEsol": 5.74, "LDA": 5.69}, "optical_permittivity_11": {"r²SCAN+rVV10": 4.98, "r²SCAN": 4.95, "PBEsol": 5.42, "LDA": 5.38}, "e33_C_per_m2": {"r²SCAN+rVV10": 1.87, "r²SCAN": 1.75, "PBEsol": 1.97, "LDA": 2.13}, "e31_C_per_m2": {"r²SCAN+rVV10": -0.78, "r²SCAN": -0.75, "PBEsol": -0.78, "LDA": -0.81}, "e15_C_per_m2": {"r²SCAN+rVV10": -0.46, "r²SCAN": -0.44, "PBEsol": -0.46, "LDA": -0.47}, "d33f_pm_per_V": {"r²SCAN+rVV10": 6.93, "r²SCAN": 6.44, "PBEsol": 8.02, "LDA": 8.53}, "e31f_C_per_m2": {"r²SCAN+rVV10": -1.71, "r²SCAN": -1.6, "PBEsol": -1.83, "LDA": -2.0}, "thickness_coupling_kt2_percent": {"r²SCAN+rVV10": 10.1, "r²SCAN": 8.9, "PBEsol": 11.4, "LDA": 13.1}, "C33_GPa": {"r²SCAN+rVV10": 270, "r²SCAN": 272, "PBEsol": 245, "LDA": 250}, "C11_GPa": {"r²SCAN+rVV10": 329, "r²SCAN": 329, "PBEsol": 308, "LDA": 321}, "C12_GPa": {"r²SCAN+rVV10": 178, "r²SCAN": 175, "PBEsol": 170, "LDA": 180}, "C13_GPa": {"r²SCAN+rVV10": 134, "r²SCAN": 132, "PBEsol": 132, "LDA": 140}, "C44_GPa": {"r²SCAN+rVV10": 84, "r²SCAN": 85, "PBEsol": 78, "LDA": 81}, "sound_speed_along_c_km_per_s": {"r²SCAN+rVV10": 8.59, "r²SCAN": 8.59, "PBEsol": 8.27, "LDA": 8.33}, "gap_eV": {"r²SCAN+rVV10": 2.7, "r²SCAN": 2.7, "PBEsol": 2.36, "LDA": 2.37, "HSE06": 3.51}, "lattice_constants_A": {"r²SCAN+rVV10": [3.175, 5.091], "r²SCAN": [3.178, 5.104], "PBEsol": [3.184, 5.084], "LDA": [3.16, 5.035]}, "what_explains_them_in_r²SCAN+rVV10": {"c_over_a": 1.603, "mean_u": 0.389, "least_and_most_buckling_of_a_column_A": [0.08, 0.68], "volume_per_cation_site_A3": 22.23, "density_g_per_cm3": 4.063, "by_element": {"Al": {"coordination": 4.0, "bond_A": 1.88, "bader_charge_e": 2.5, "born_charge_11_33_e": [2.63, 2.72], "shift_against_N_pm_per_MV_per_cm": 0.23, "shift_against_N_pm_per_percent_of_strain": 0.69}, "Sc": {"coordination": 3.9, "bond_A": 2.055, "bader_charge_e": 1.87, "born_charge_11_33_e": [3.05, 3.27], "shift_against_N_pm_per_MV_per_cm": 0.43, "shift_against_N_pm_per_percent_of_strain": 2.41}, "Hf": {"coordination": 4.4, "bond_A": 2.066, "bader_charge_e": 2.34, "born_charge_11_33_e": [3.68, 4.5], "shift_against_N_pm_per_MV_per_cm": 0.57, "shift_against_N_pm_per_percent_of_strain": 1.19}, "N": {"coordination": 3.7, "bond_A": 1.918, "bader_charge_e": -2.28, "born_charge_11_33_e": [-2.74, -2.91]}}, "mean_stress_in_the_plane_GPa": -10.3, "vacancies'_and_guest_anions'_sites": [{"what": "cation vacancy", "bonded_sites": ["N", "N", "N", "N"], "nearest_dopant_A": 3.1}], "effective_polar_frequency_11_33_per_cm": [632, 496], "ions'_part_of_the_permittivity_33": {"linear": 7.79, "between fields of ±1 MV/cm": 7.78}, "with_the_ions_clamped": {"e33_C_per_m2": -0.61, "C33_GPa": 423}, "ions'_part_of_e33_C_per_m2": {"linear": 2.48, "between strains of ±0.5%": 2.48}}}}, "changes": {"from": "Al0.75Sc0.25N with Hf on 6.25% of the cation sites and compensating vacancies on 2.08% of the cation sites, as a (0001) film at 0% biaxial strain", "the wurtzite phase's static permittivity along c": {"r²SCAN+rVV10": -1.88, "r²SCAN": -1.91, "PBEsol": -2.24, "LDA": -2.12, "methods_agree_on_the_sign": "yes"}, "the wurtzite phase's e33, in C/m²": {"r²SCAN+rVV10": -0.85, "r²SCAN": -0.92, "PBEsol": -0.96, "LDA": -0.9, "methods_agree_on_the_sign": "yes"}, "the wurtzite phase's d33 with its plane clamped, in pm/V": {"r²SCAN+rVV10": -5.46, "r²SCAN": -5.74, "PBEsol": -7.22, "LDA": -6.66, "methods_agree_on_the_sign": "yes"}, "the wurtzite phase's thickness coupling kt², in %": {"r²SCAN+rVV10": -10.2, "r²SCAN": -10.8, "PBEsol": -12.4, "LDA": -11.7, "methods_agree_on_the_sign": "yes"}, "the wurtzite phase's C33, in GPa": {"r²SCAN+rVV10": 51, "r²SCAN": 53, "PBEsol": 53, "LDA": 50, "methods_agree_on_the_sign": "yes"}}, "r²SCAN+rVV10_structure_of_the_wurtzite_phase": {"cell_A": [[9.526, 0.0, 0.0], [0.0, 11.0, 0.0], [0.0, 0.0, 10.182]], "fractional_positions": {"Al": "0.0005 0.0040 0.0027; 0.1616 0.2513 0.0028; 0.9991 0.1643 0.2518; 0.1629 0.4079 0.2480; 0.9967 0.9995 0.5036; 0.1538 0.2542 0.5006; 0.9978 0.1621 0.7559; 0.1640 0.4170 0.7561; 0.9997 0.4914 0.9984; 0.1580 0.9232 0.2586; 0.0072 0.4995 0.5057; 0.1612 0.7536 0.5124; 0.9931 0.6699 0.7528; 0.1622 0.9207 0.7502; 0.3291 0.1728 0.2652; 0.5002 0.4083 0.2589; 0.5091 0.2472 0.4955; 0.3308 0.4960 0.0066; 0.4976 0.7572 0.9994; 0.5052 0.9235 0.2610; 0.5136 0.7528 0.5026; 0.5012 0.9160 0.7455; 0.8391 0.2452 0.0036; 0.6672 0.1618 0.2572; 0.6732 0.9971 0.5050; 0.8371 0.2340 0.5049; 0.6712 0.1558 0.7503; 0.8373 0.7579 0.9980; 0.8340 0.9248 0.2581; 0.8298 0.7520 0.5054; 0.6737 0.6846 0.7536; 0.8415 0.9182 0.7483", "Sc": "0.1607 0.7502 0.9852; 0.3282 0.0025 0.0115; 0.5003 0.2502 0.0034; 0.3306 0.9951 0.4861; 0.3272 0.1669 0.7354; 0.5042 0.4158 0.7279; 0.3359 0.6727 0.2476; 0.3359 0.4967 0.4848; 0.3378 0.6668 0.7428; 0.6718 0.9938 0.9964; 0.8197 0.4103 0.2799; 0.6624 0.6704 0.2477", "Hf": "0.9987 0.6683 0.2515; 0.8379 0.4123 0.7091; 0.6732 0.5043 0.9721", "N": "0.9985 0.0027 0.1908; 0.1639 0.2454 0.1914; 0.0011 0.1596 0.4381; 0.1510 0.4115 0.4300; 0.0025 0.0025 0.6896; 0.1416 0.2599 0.6875; 0.0014 0.1657 0.9439; 0.1665 0.4168 0.9447; 0.0009 0.4926 0.1864; 0.1624 0.7653 0.1885; 0.9998 0.6652 0.4529; 0.1446 0.9078 0.4406; 0.0164 0.5127 0.6919; 0.1521 0.7573 0.7020; 0.9803 0.6536 0.9410; 0.1561 0.9265 0.9342; 0.3301 0.0044 0.2262; 0.4992 0.2418 0.2079; 0.3267 0.1809 0.4536; 0.5071 0.4045 0.4397; 0.3312 0.9855 0.6909; 0.5177 0.2363 0.6823; 0.3202 0.1735 0.9395; 0.4876 0.4214 0.9358; 0.3313 0.4863 0.1966; 0.4967 0.7723 0.1816; 0.3335 0.6869 0.4556; 0.5175 0.9151 0.4433; 0.3193 0.4916 0.6862; 0.5157 0.7567 0.6875; 0.3444 0.6589 0.9530; 0.4924 0.9123 0.9297; 0.6681 0.0011 0.2011; 0.8317 0.2394 0.1927; 0.6722 0.1597 0.4425; 0.8503 0.4020 0.4884; 0.6710 0.9934 0.6953; 0.8330 0.2246 0.6894; 0.6793 0.1693 0.9348; 0.8508 0.4013 0.9337; 0.6547 0.4901 0.1799; 0.8383 0.7672 0.1832; 0.6730 0.6815 0.4395; 0.8368 0.9176 0.4450; 0.6761 0.5194 0.7488; 0.8379 0.7557 0.6918; 0.6681 0.6920 0.9459; 0.8531 0.9138 0.9333"}}, "run_times": ["one phase's search with PET-MAD, and its r²SCAN+rVV10 relaxations in our DFT code (95 atoms): 389 s on 4 vCPUs (AMD EPYC).", "one phase's search with PET-MAD, and its r²SCAN+rVV10 relaxations in our DFT code (95 atoms): 400 s on 8 vCPUs (AMD EPYC).", "one phase's r²SCAN+rVV10 relaxations in our DFT code as a clamped film, with starts and steps from PET-MAD (95 atoms): 132 s on 8 vCPUs (Intel Xeon).", "r²SCAN+rVV10 relaxations and responses to fields and strains, for 1 phase, in our DFT code (95 atoms): 1,310 s on 16 vCPUs (Intel Xeon).", "the phases relaxed again in r²SCAN, in our DFT code, with steps from PET-MAD (95 atoms): 89 s on 8 vCPUs (Intel Xeon).", "r²SCAN relaxations and responses to fields and strains, for 1 phase, in our DFT code (95 atoms): 705 s on 16 vCPUs (Intel Xeon).", "the phases relaxed again in PBEsol, in our DFT code, with steps from PET-MAD (95 atoms): 65 s on 8 vCPUs (AMD EPYC).", "PBEsol relaxations and responses to fields and strains, for 1 phase, in our DFT code (95 atoms): 557 s on 16 vCPUs (Intel Xeon).", "the phases relaxed again in LDA, in our DFT code, with steps from PET-MAD (95 atoms): 54 s on 8 vCPUs (AMD EPYC).", "LDA relaxations and responses to fields and strains, for 1 phase, in our DFT code (95 atoms): 478 s on 16 vCPUs (Intel Xeon).", "HSE06 single points in our DFT code, with a search for lower electronic states (95 atoms): 226 s on 16 vCPUs (AMD EPYC)."]}